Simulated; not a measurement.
{"formula": "ZrPd3Ge2", "space_group": "Pmc2_1", "property": "electric field gradients and quadrupole couplings", "method": {"name": "r²SCAN", "program": "our DFT code", "known_error": "In our tests on 74 crystals, 83 quadrupole couplings of various elements lay typically 10% from the measured ones, and within 25% four times in five, though small ones can be far off."}, "notes": ["The gradients are for atoms at rest. Vzz is the tensor's principal value of largest size. A coupling is the size of eQVzz/h, for the isotope's tabulated quadrupole moment Q (Stone, IAEA, INDC(NDS)-0833, 2021). A site's number counts its element's sites in the structure's order."], "caution": "Some of these results are doubtful; see the notes after them.", "structure": {"cell": {"a": 3.745, "b": 7.794, "c": 6.77}, "sites": [["Zr", "2a", 0, 0.0803, 0], ["Pd", "2a", 0, 0.3247, 0.4074], ["Pd", "2b", 0.5, 0.1713, 0.6875], ["Pd", "2b", 0.5, 0.3851, 0.0346], ["Ge", "2a", 0, 0.3939, 0.7623], ["Ge", "2b", 0.5, 0.1408, 0.3018]], "relaxed_in": "r²SCAN", "starting_structure": "a calculated one from the Alexandria database"}, "values": {"sites": {"Zr": {"Vzz_1e21_V_per_m2": -1.93, "asymmetry": 0.94, "isotope": "91Zr", "quadrupole_coupling_size_MHz": 8.23, "highest_NQR_line_MHz": 2.2}, "Pd1": {"Vzz_1e21_V_per_m2": -1.9, "asymmetry": 0.06, "isotope": "105Pd", "quadrupole_coupling_size_MHz": 30.4, "highest_NQR_line_MHz": 9.11}, "Pd2": {"Vzz_1e21_V_per_m2": 4.77, "asymmetry": 0.33, "isotope": "105Pd", "quadrupole_coupling_size_MHz": 76.1, "highest_NQR_line_MHz": 22.3}, "Pd3": {"Vzz_1e21_V_per_m2": 3.71, "asymmetry": 0.27, "isotope": "105Pd", "quadrupole_coupling_size_MHz": 59.2, "highest_NQR_line_MHz": 17.5}, "Ge1": {"Vzz_1e21_V_per_m2": -6.29, "asymmetry": 0.79, "Vzz_axis": "at 12° to its shortest bond (to Pd)", "isotope": "73Ge", "quadrupole_coupling_size_MHz": 29.8, "highest_NQR_line_MHz": 4.71}, "Ge2": {"Vzz_1e21_V_per_m2": 4.14, "asymmetry": 0.48, "Vzz_axis": "along b", "isotope": "73Ge", "quadrupole_coupling_size_MHz": 19.6, "highest_NQR_line_MHz": 3.21}}}, "ground_state": {"method": "r²SCAN", "program": "our DFT code", "energy_above_hull_meV_per_atom": 97, "magnetic_order": "none"}, "notes_on_the_results": {"notes": ["By Löwdin's projections, Ge1's p orbital along the axis of Vzz holds 1.02 electrons, and the two across it 0.94 each on average; Ge2's p orbital along the axis of Vzz holds 1.02 electrons, and the two across it 1.08 each on average. These counts move charge from anions to cations, so they compare only between sites with like neighbours, and to about 0.03 electron. In our tests an imbalance of under 0.2 electron followed the gradient poorly.", "The gradient at Pd1, Pd2 and Pd3 is what is left of large parts that cancel. In our repeats of gradients over 0.3 × 10²¹ V/m² that passed our other checks, our DFT code's and VASP's sizes differed by over a quarter at 3 of 36 sites of Pd and 12 of 55 of Pt.", "At Zr, Pd1, Pd2 and Pd3, a coarser mesh of k-points may change the gradient by up to a quarter, or by 0.04 × 10²¹ V/m² where it is small.", "Where the asymmetry is near 1, Vzz's sign and axis say little."]}, "run_times": {"this_property": ["Our DFT code, r²SCAN single point with electric field gradients, 2 runs (12 atoms): 12 s (480 k-points) and 51 s (924 k-points) on 16 vCPUs.", "Our DFT code, r²SCAN single point (12 atoms, 480 k-points): 16 s on 16 vCPUs (AMD EPYC).", "Together these used 21 vCPU-minutes."]}}